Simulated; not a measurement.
{"formula": "Ca3MgGa2", "space_group": "P4/mmm", "property": "Bader charges", "method": {"name": "r²SCAN, with Bader's analysis of the density", "program": "our DFT code", "known_error": "In our tests on over 100 crystals, our DFT code's and VASP's mean charges of an element differed by 0.01 e in the median, and by about 0.3 e at most, in perchlorates, where our DFT code's match a calculation with all the electrons."}, "notes": ["Sites are numbered by element in the order of the structure's list, and are given only where an element's atoms differ by 0.05 e or more.", "A Bader charge is not an oxidation state: in a salt it's usually smaller, and in an alloy it also counts how the atoms share the space.", "Our own script averages the atoms' charges, and gives any maximum of the density on a bond between two like atoms of a non-metal or metalloid to those atoms.", "Electrons between the atoms, as in an electride, count as an atom's unless the density has a maximum there."], "structure": {"cell": {"a": 3.672, "c": 11.763}, "sites": [["Ca", "1a", 0, 0, 0], ["Ca", "2g", 0, 0, 0.3057], ["Mg", "1d", 0.5, 0.5, 0.5], ["Ga", "2h", 0.5, 0.5, 0.1584]], "relaxed_in": "r²SCAN", "starting_structure": "a calculated one from the Alexandria database"}, "values": {"mean_charges_e": {"Ca": 1.27, "Mg": -0.79, "Ga": -1.51}, "charges_of_unlike_sites_e": {"Ca1": 1.31, "Ca2": 1.24}, "mean_basin_volumes_Å3": {"Ca": 15.9, "Mg": 38.3, "Ga": 36.3}}, "ground_state": {"method": "r²SCAN", "program": "our DFT code", "energy_above_hull_meV_per_atom": 53, "magnetic_order": "none"}, "run_times": {"this_property": ["Our DFT code, r²SCAN single point with Bader charges (6 atoms, 588 k-points): 12 s on 4 vCPUs (AMD EPYC)."]}}